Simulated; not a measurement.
{"formula": "La2Ir4BiSb3", "space_group": "P-4m2", "property": "magnetic ordering temperature, exchange couplings and magnons", "method": {"name": "r²SCAN linear response, with a classical Monte Carlo", "program": "The DFT code and UppASD 6.0.2"}, "notes": ["The spins are turned slightly, with all the electrons free to relax, and the energy is mapped on E = −Σ J e·e over pairs of unit vectors, so a positive J favours parallel spins.", "The Curie–Weiss temperature is much rougher than an ordering temperature, and can have the wrong sign where couplings compete.", "A coupling's neighbours are the number of such pairs that an atom of its first site has, on average.", "An element's sites are numbered as they come in the structure.", "The values leave out spin–orbit coupling.", "The remaining notes are on the crystal's structure and ground state.", "The magnetic orders were compared without spin–orbit coupling, which is strong on Ir, and can change which is lowest.", "r²SCAN can give a metal moments that are too large, or that the real one lacks, and can choose the wrong order."], "caution": "Some of these results are doubtful; see the notes after them.", "structure": {"cell": {"a": 4.584, "c": 10.646}, "sites": [["La", "2g", 0, 0.5, 0.2411], ["Ir", "1a", 0, 0, 0], ["Ir", "1b", 0.5, 0.5, 0], ["Ir", "2g", 0, 0.5, 0.6302], ["Bi", "1c", 0.5, 0.5, 0.5], ["Sb", "1d", 0, 0, 0.5], ["Sb", "2g", 0, 0.5, 0.8711]], "relaxed_in": "r²SCAN", "starting_structure": "a calculated one from the Alexandria database"}, "values": {"curie_temperature_K": 183, "mean_field_temperature_K": 278, "curie_weiss_temperature_K": 278, "model_keeps_the_order": true, "magnon_bandwidth_meV": 583, "mean_spins_with_what_they_induce_μB": {"Ir1": 0.4, "Ir2": 0.38}, "chief_couplings": [{"pair": "Ir1–Ir2", "distance_Å": 3.24, "neighbours": 4, "J_meV": 13.9}, {"pair": "Ir1–Ir2", "distance_Å": 7.25, "neighbours": 8, "J_meV": -0.7}, {"pair": "Ir1–Ir2", "distance_Å": 9.72, "neighbours": 4, "J_meV": 1.8}, {"pair": "Ir1–Ir2", "distance_Å": 12.88, "neighbours": 8, "J_meV": 0.03}, {"pair": "Ir1–Ir2", "distance_Å": 12.88, "neighbours": 8, "J_meV": -0.01}, {"pair": "Ir1–Ir1", "distance_Å": 4.58, "neighbours": 4, "J_meV": -1.9}, {"pair": "Ir1–Ir1", "distance_Å": 6.48, "neighbours": 4, "J_meV": 6.1}, {"pair": "Ir2–Ir2", "distance_Å": 4.58, "neighbours": 4, "J_meV": -1.9}, {"pair": "Ir2–Ir2", "distance_Å": 6.48, "neighbours": 4, "J_meV": 6.1}]}, "ground_state": {"method": "r²SCAN", "program": "dft", "energy_above_hull_meV_per_atom": 74, "magnetic_order": "ferromagnetic", "kind_of_order_is_decided_in_this_method": false}, "notes_on_the_results": {"notes": ["In this calculation it is a metal.", "All of one atom's couplings add up to: Ir1 +71.8, Ir2 +72.1 meV. The model fades them out between 12 and 24 Å, and each sum is of the faded ones, though the chief couplings are given whole.", "In the model this order is stable against every small turn, so no spiral, canting or other order lies lower.", "In one direction its order has next to no stiffness, since its layers or chains are hardly coupled or since couplings cancel, and a lone layer or chain of such spins never quite orders. So the Monte Carlo's figure is only an estimate: the temperature at which the order spreads across the finite sample that was simulated, or across one of its layers. Whether and where the real crystal orders would depend on its anisotropy and on quantum fluctuations, which are left out.", "The magnons are from linear spin-wave theory without anisotropy, and the stiffness D of ħω = Dq² is 1000 meV Å², the geometric mean of three principal values that run from 210 to 2200. That is an exchange stiffness A of 1.4 pJ/m. But the long waves depend too much on distant couplings for that to be given as a value. The higher magnons would be broadened by the electrons' spin flips. The model holds these small moments at a fixed size, so its magnons may be far off.", "The response is on a k-mesh of 432 points, with a smearing of 0.1 eV.", "Moments this small change their size as they turn, which the model leaves out, so the temperatures may be wrong by a factor of two or more.", "A metal's distant couplings converge slowly. In our test on 142 metals of up to 16 atoms, by the force theorem, a k-mesh 1.5 times as fine, with the couplings faded out by 36 Å, changed the mean-field temperature by a median 1%. It changed those stiffnesses and magnon speeds that we would give as values by a median 3%, and one in ten by over 14%, and it reversed the order's stability against small turns in 9 of the metals.", "The remaining notes are on the crystal's structure and ground state.", "The magnetic order is undecided, since the lowest states are too close to rank with confidence."]}, "run_times": {"this_property": ["r²SCAN single point (10 atoms, 72 k-points, spin-polarised, light settings): 24 s on 4 vCPUs (Intel Xeon).", "r²SCAN single point with exchange couplings (10 atoms, 432 k-points, spin-polarised): 4.0 min on 16 vCPUs (Intel Xeon).", "UppASD, classical Heisenberg Monte Carlo temperature scan with the model's ground state and spin waves (2 spins and 524 couplings per cell, supercells of some thousands of spins): 5.8 min on 2 vCPUs (AMD EPYC).", "Together these used 78 vCPU-minutes."]}}